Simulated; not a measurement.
{"property": "capture of carriers at a defect's level", "host": "4H-SiC", "formula": "SiC", "space_group": "P6_3mc", "defect": "P on a site of Si next to an interstitial C", "symbol": "P_Si–C_i", "level": "(0/-1)", "lies_on": "the hexagonal site of Si", "series": ["Capture at the levels of P_Si–C_i in 4H-SiC", "Capture at the (0/-1) level of P_Si in 4H-SiC, alone and with a neighbouring defect", "Capture at the (0/-1) level of C_i in 4H-SiC, alone and with a neighbouring defect"], "method": "Every value is calculated by DFT, and not measured, in our plane-wave PAW DFT code. Each is under its method's name: the screened hybrid HSE06; DD-r²SCAN, which is r²SCAN with a share of 1/ε∞ = 0.151 of unscreened exact exchange; the middle-range hybrid HISS; or plain r²SCAN, whose gap is too narrow. The cell has 160 sites, on r²SCAN's lattice, with a shifted 2×2×2 k-mesh and smooth cutoffs centred on 390 eV (HSE06, DD-r²SCAN, HISS and r²SCAN). Each charge's start came from a search of many sites, shapes and spins in r²SCAN and HSE06, on an earlier build. HSE06 relaxed those starts. To find two states that a downhill path joins, one charge's structure is then given the other charge and relaxed. Each method relaxed both states at those spins, and followed each along the line through the minima, with closed shells kept unpolarised. Lower electronic states were searched for at both minima's structures, and not at the other points. The points take a looser SCF tolerance than the default, which moved a test's energy by under 0.2 meV. Where the carrier leaves its orbital on the defect, the difference of the two curves is extended as a straight line. Levels have Kumagai and Oba's correction (Phys. Rev. B 89, 195205), and count from that method's own band edges. The ions beyond the cell are added, as a second vibration that a point charge displaces, to the relaxation energies, Huang–Rhys factors, light, barriers and cross-sections. Cross-sections follow Alkauskas, Yan and Van de Walle (Phys. Rev. B 90, 075202), on each method's anharmonic curves. All take HSE06's electron–phonon coupling with the bands within 26 meV of the edge, uncorrected for the cell's charge, and a point charge's Sommerfeld factor at HSE06's harmonic mean mass. That analysis is by our own code. There is no spin–orbit coupling, dispersion term, vibrational entropy or narrowing of the gap by vibrations.", "lab_check": {"result": "This kind missed most of the marks that were set before it was compared with measurements. Only its levels passed. The figures are HSE06's, mostly for Si, Ge and GaN, and no gate oxide or silicon nitride was checked.", "levels": "Passed in HSE06 and DD-r²SCAN, and missed in the other two. 55 of 57 were found, and missed by 0.13 eV on average (10% of the gap), and by up to 0.67. DD-r²SCAN's missed by 0.13, HISS's by 0.18 and r²SCAN's by 0.28. Differences within a host missed by 0.14 eV, which is 90% of their mean size, though those over 0.2 eV had the right sign in 93% of pairs. The only three in oxides (Ga₂O₃ and ZnO) were all about 0.4 eV too shallow (34 to 71% of their depth). HSE06's gaps of GaN and AlN are 8% too narrow, and the other hybrids' 5 to 16% too wide. Oxides' gaps may be further off.", "relaxation_energies": "Missed. 20 were too large by 0.17 eV on average (53% of the measured mean), as an offset and not a factor, and the other hybrids' were larger still. In GaN about 0.07 eV of that comes from how the measured ones are defined. Changes within a host were good to 28%, and those over 0.1 eV had the right sign in 96% of pairs. Ten phonon energies were 37% too low, largely as they leave out the ions beyond the cell.", "light": "Missed. All 16 energies were too low, by 0.45 eV on average (17%; DD-r²SCAN's missed by 12% and HISS's by 11%) and by up to 1.3 in ZnO, though changes over 0.2 eV within a host all had the right sign. Ten widths in GaN were within 11% on average, but their order was unreliable.", "cross_sections": "Missed badly. 30 of 44 got a value. The 16 that release under three times their relaxation energy were off by a median factor of 10, and by up to 10⁵. The other 14 were off by a median factor of about 6,000, and by up to 10¹⁰ or more, nearly all too low, as were all 7 at attractive centres.", "barriers": "Missed. The cross-sections' own had a value for only 11, which missed by 0.02 eV on average, or as much as their size. Of the 16 classical barriers on the curves, 8 were under 0.1 eV, and the rest were 0.12 to 2.3 eV. So a high barrier or a small cross-section here doesn't show that the real capture is slow."}, "known_error": "A random sample, of 69 levels of 25 defects, was repeated in HSE06 in a cell about twice as large, at one k-point. In gaps over 2 eV the levels moved by 0.3% of the gap on average, the relaxation energies by 1.5% of their mean and the barriers by 5% of theirs. In narrower gaps those were 1.3%, 7% and 27%, the last mostly in a few cases. Cross-sections typically moved under twofold, but at worst by over 10⁵ (in Ge). By the later, fuller set of those repeats, about one in nine distances between the minima, and one in seven Huang–Rhys factors, moved by 10% or more. Searching 26 crossings in all coordinates changed their barriers by about 20% of their mean, and lowered 5 by over 0.1 eV. In a small cell, VASP's HSE06 repeated 172 sums of the two relaxation energies to 0.3% of their mean in the wider gaps, and to 0.5% in the narrower. In one more it ended in another electronic state, and was 55% higher. A barrier that rests on an extended curve is rough. Searching 61 defects again, with three times the random moves, found a lower state at 7 of their 183 stable charges (4%).", "definitions": "Q is the mass-weighted distance along the straight line from the higher charge's minimum (x = 0) to the lower's (x = 1). A charge's relaxation energy is its energy at the other's structure above its own minimum. Its phonon energy is from the cell's curvature along Q about that minimum, and its Huang–Rhys factor counts the phonons in its relaxation. A barrier on the curves is the least classical energy at which the two states meet, with the carrier at its band's edge. Tunnelling or a crossing off the line can make a real activation energy far lower, and a repulsive centre's field adds to it. Marcus's is (released − λ)²/4λ, for the mean relaxation energy λ, where the two are within twofold. A capture is inverted if it releases more than the final charge's relaxation energy. Light's energies are vertical ones, between the level and that band's edge. They're given where they lie in the gap and both charges keep the carrier on the defect, and don't show that it glows. A width is at half height, for a Gaussian. It takes one vibration along the line for all those in the cell, and so is narrower than they would give wherever soft and stiff ones both take part. A cross-section is for direct capture by many phonons alone, into one final structure, and is the coefficient over √(3kT/m), with the density-of-states mass. It leaves out capture through excited or hydrogen-like states, other vibrations, Auger capture and light, so a real one can be far larger. The carrier is taken to be in its band, though many oxides trap holes by themselves. A host's atom between the sites, with an empty site beside it, has sometimes just swung aside by about 1 Å, with its bonds whole. A small v is a vacancy.", "band_gap_eV": {"HSE06": 3.14, "DD-r²SCAN": 3.5, "HISS": 3.68, "r²SCAN": 2.61}, "level_above_valence_band_eV": {"HSE06": 2.08, "DD-r²SCAN": 2.25, "HISS": 2.44, "r²SCAN": 1.7}, "distance_between_the_minima_u½Å": {"HSE06": 0.79, "DD-r²SCAN": 0.86, "HISS": 0.84, "r²SCAN": 0.84}, "longest_move_of_an_atom_Å": {"HSE06": 0.07, "DD-r²SCAN": 0.09, "HISS": 0.08, "r²SCAN": 0.09}, "part_of_each_relaxation_energy_from_ions_beyond_the_cell_eV": 0.09, "states": [{"charge": 0, "net_spin_μB": 1, "structure_in_HSE06": "One C lies between the sites, with 1 C at 1.40 Å, 1 P at 1.66 Å and 3 Si at 1.99 to 2.24 Å. One P lies 0.42 Å from a 4-fold site of Si, with 4 C at 1.66 to 1.82 Å. Those two atoms are 1.66 Å apart.", "relaxation_energy_eV": {"HSE06": 0.44, "DD-r²SCAN": 0.47, "HISS": 0.51, "r²SCAN": 0.42}, "phonon_energy_meV": {"HSE06": 68, "DD-r²SCAN": 65, "HISS": 69, "r²SCAN": 62}, "Huang_Rhys_factor": {"HSE06": 5.9, "DD-r²SCAN": 6.6, "HISS": 6.8, "r²SCAN": 6.1}}, {"charge": -1, "net_spin_μB": 0, "structure_in_HSE06": "One C lies between the sites, with 1 C at 1.45 Å, 1 P at 1.62 Å and 3 Si at 1.92 to 2.24 Å. One P lies 0.38 Å from a 4-fold site of Si, with 4 C at 1.62 to 1.82 Å. Those two atoms are 1.62 Å apart.", "relaxation_energy_eV": {"HSE06": 0.41, "DD-r²SCAN": 0.43, "HISS": 0.47, "r²SCAN": 0.39}, "phonon_energy_meV": {"HSE06": 68, "DD-r²SCAN": 65, "HISS": 68, "r²SCAN": 62}, "Huang_Rhys_factor": {"HSE06": 5.5, "DD-r²SCAN": 6.0, "HISS": 6.3, "r²SCAN": 5.6}}], "electron_capture": {"reaction": "P_Si–C_i(0) + e⁻ → P_Si–C_i(-1)", "centre": "neutral", "energy_released_eV": {"HSE06": 1.06, "DD-r²SCAN": 1.25, "HISS": 1.24, "r²SCAN": 0.91}, "Marcus's_barrier_eV": {"HSE06": 0.24, "DD-r²SCAN": 0.35, "HISS": 0.29, "r²SCAN": 0.16}, "emitted_light_eV": {"HSE06": 0.65, "DD-r²SCAN": 0.82, "HISS": 0.77, "r²SCAN": 0.52}, "its_width_at_0_K_eV": {"HSE06": 0.41, "DD-r²SCAN": 0.41, "HISS": 0.43, "r²SCAN": 0.38}, "absorbed_light_that_frees_the_carrier_eV": {"HSE06": 1.5, "DD-r²SCAN": 1.72, "HISS": 1.74, "r²SCAN": 1.33}, "direct_multiphonon_cross_section_at_300_K_cm²": {"HSE06": 9.2e-17, "DD-r²SCAN": 1.1e-17, "HISS": 3.3e-17, "r²SCAN": 3.1e-16}, "its_range_among_the_hybrids_in_decades": 0.9, "in_HSE06": {"coupling_eV_per_u½Å": 0.067, "coupling_taken_at": "P_Si–C_i(-1)", "Sommerfeld_factor_at_300_K": 1.0, "coefficient_at_300_K_cm³_per_s": 1.8e-09, "cross_section_cm²": {"150 K": 1e-16, "450 K": 1.1e-16}, "its_activation_energy_near_300_K_eV": 0.01}}, "hole_capture": {"reaction": "P_Si–C_i(-1) + h⁺ → P_Si–C_i(0)", "centre": "attractive", "energy_released_eV": {"HSE06": 2.08, "DD-r²SCAN": 2.25, "HISS": 2.44, "r²SCAN": 1.7}, "barrier_rests_on_an_extended_curve_in": "HSE06, DD-r²SCAN, HISS and r²SCAN", "Marcus's_barrier_eV": {"HSE06": 1.6, "DD-r²SCAN": 1.81, "HISS": 1.96, "r²SCAN": 1.04}, "emitted_light_eV": {"HSE06": 1.64, "DD-r²SCAN": 1.79, "HISS": 1.94, "r²SCAN": 1.28}, "its_width_at_0_K_eV": {"HSE06": 0.45, "DD-r²SCAN": 0.45, "HISS": 0.48, "r²SCAN": 0.42}, "absorbed_light_that_frees_the_carrier_eV": {"HSE06": 2.49, "DD-r²SCAN": 2.69, "HISS": 2.91, "r²SCAN": 2.09}, "doubts_on_the_cross_section": "In HSE06 the capture releases over three times its relaxation energy, where one vibration gives far too little, and other routes usually take over. An attractive centre often captures much faster through its hydrogen-like states.", "direct_multiphonon_cross_section_at_300_K_cm²": {"HSE06": 1.1e-22, "DD-r²SCAN": 7.8e-24, "HISS": 3.1e-24, "r²SCAN": 1.6e-20}, "its_range_among_the_hybrids_in_decades": 1.6, "in_HSE06": {"coupling_eV_per_u½Å": 0.011, "coupling_taken_at": "P_Si–C_i(0)", "Sommerfeld_factor_at_300_K": 13.0, "coefficient_at_300_K_cm³_per_s": 1e-15, "cross_section_cm²": {"150 K": 1.1e-22, "450 K": 2.5e-22}, "its_activation_energy_near_300_K_eV": 0.03}}, "agreement_between_methods": {"the_level_lies": {"in the gap's upper half": "HSE06, DD-r²SCAN, HISS and r²SCAN"}, "the_lower_barrier_on_the_curves_is": {"the electron's": "HSE06, DD-r²SCAN, HISS and r²SCAN"}, "the_electron's_capture_is": {"inverted": "HSE06, DD-r²SCAN, HISS and r²SCAN"}, "the_hole's_capture_is": {"inverted": "HSE06, DD-r²SCAN, HISS and r²SCAN"}, "range_of_λ_among_the_hybrids_as_percent_of_its_mean": 13}, "atoms_in_HSE06": {"orbital_that_takes_the_carrier": "By Löwdin's projections at x = 0.5 and one k-point, which can make like atoms differ, it has 45% on C1 (mostly p) and 12% on C2 (mostly p), and 3% on the half of the atoms that is furthest from the defect.", "bonds_and_near_distances_that_change_most_Å_from_0_to_-1": ["Si2–C1 2.208 → 2.091", "C6–Si1 2.115 → 2.187", "Si1–C1 1.990 → 1.923", "C2–C1 1.401 → 1.453", "Si3–C2 1.875 → 1.826", "Si2–C2 1.882 → 1.837"], "columns": "atom | place at x = 0, in Å from the defect's middle | move to x = 1, in Å | moments at x = 0 and 1, in μB | Bader charges likewise", "nearest_atoms": ["C1 | 0.00 0.83 0.03 | -0.06 0.01 0.01 | 0.34 0.00 | -1.53 -1.91", "P1 | 0.00 -0.83 -0.03 | -0.01 0.05 0.00 | 0.08 0.00 | 2.64 2.68", "C2 | 0.02 1.76 -1.02 | 0.01 0.04 -0.03 | 0.12 0.00 | -2.00 -2.18", "C3 | 1.51 -1.41 -0.81 | -0.01 -0.01 -0.01 | 0.03 0.00 | -2.65 -2.67", "C4 | -1.51 -1.43 -0.81 | 0.01 -0.02 -0.01 | 0.03 0.00 | -2.65 -2.67", "C5 | 0.01 -0.74 1.79 | 0.00 0.00 0.00 | 0.01 0.00 | -2.56 -2.58", "Si1 | 0.01 1.24 1.98 | -0.01 0.00 -0.06 | 0.02 0.00 | 2.82 2.81", "Si2 | -1.58 2.35 -0.22 | 0.04 -0.06 -0.01 | 0.06 0.00 | 2.87 2.90", "Si3 | 1.60 2.38 -0.23 | -0.03 -0.03 -0.02 | 0.05 0.00 | 2.87 2.89", "C6 | 0.01 1.30 4.09 | 0.00 0.00 0.01 | 0.00 0.00 | -2.77 -2.75"]}, "curves_in_HSE06": {"columns": "x | Q in u½Å | the cell's energy in eV above its own minimum, of P_Si–C_i(0) | of P_Si–C_i(-1). Brackets mark a point that the curve leaves out, as one charge's electrons are changing their state there or before it, and a dash one that wasn't obtained.", "points": ["-2.86 | -2.25 | 2.580 | (4.049)", "-2.06 | -1.63 | 1.388 | 2.688", "-1.33 | -1.05 | 0.592 | 1.628", "-0.63 | -0.50 | 0.137 | 0.832", "0.00 | 0.00 | 0.000 | 0.323", "0.25 | 0.20 | 0.022 | 0.184", "0.50 | 0.39 | 0.087 | 0.083", "0.75 | 0.59 | 0.197 | 0.021", "1.00 | 0.79 | 0.352 | 0.000", "1.65 | 1.30 | 0.963 | 0.147", "2.30 | 1.81 | 1.882 | 0.612", "2.94 | 2.32 | (3.022) | 1.413", "3.60 | 2.84 | – | 2.615"]}, "host_crystal": {"primitive_cell_Å": ["3.0779 0.0000 0.0000", "-1.5390 2.6655 0.0000", "0.0000 0.0000 10.0772"], "supercell_matrix": [[0, 4, 0], [2, -1, -1], [-5, -2, 0]], "nearest_image_Å": 12.3, "means_over_directions_in_r²SCAN": {"optical_permittivity": 6.64, "static_permittivity": 10.0, "mean_longitudinal_optical_phonon_meV": 121}, "masses_of_one_band_and_valley_in_HSE06": {"electron": {"density_of_states": 0.35, "harmonic_mean": 0.34}, "hole": {"density_of_states": 1.6, "harmonic_mean": 0.68}}}, "run_times": ["HSE06 relaxation and search for lower electronic states in our DFT code, 3 runs (161 atoms): 20 to 30 s each on one H100.", "HSE06 in our DFT code: both charges' relaxations, the points of both curves, and the searches for lower electronic states (161 atoms): 239 s on one H100.", "HSE06 relaxation of the perfect supercell, and band edges in the primitive cell, in our DFT code (160 atoms): 12 s on one H200.", "HSE06 electron–phonon couplings with the band edges in our DFT code (161 atoms): 99 s on one H100.", "DD-r²SCAN in our DFT code: both charges' relaxations, the points of both curves, and the searches for lower electronic states (161 atoms): 214 s on one H100.", "DD-r²SCAN relaxation of the perfect supercell, and band edges in the primitive cell, in our DFT code (160 atoms): 15 s on one H100.", "HISS in our DFT code: both charges' relaxations, the points of both curves, and the searches for lower electronic states (161 atoms): 215 s on one H100.", "HISS relaxation of the perfect supercell, and band edges in the primitive cell, in our DFT code (160 atoms): 33 s on one H200.", "r²SCAN in our DFT code: both charges' relaxations, the points of both curves, and the searches for lower electronic states (161 atoms): 722 s on 32 vCPUs (Intel Xeon 6975P-C).", "r²SCAN relaxation of the perfect supercell, and band edges in the primitive cell, in our DFT code (160 atoms): 17 s on 32 vCPUs (AMD EPYC)."]}